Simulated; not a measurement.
{"formula": "Gd2Co2Al", "space_group": "Immm", "property": "plasma frequency and Fermi velocity", "method": {"name": "r²SCAN", "program": "The DFT code and BoltzTraP2 26.3.1", "known_error": "In our tests on 28 metals, its plasma frequencies missed the measured ones by 13% in the median and were mostly too high, most of all in the magnets Fe and FeSn, at 1.7 and 2.6 times the measured."}, "notes": ["BoltzTraP2 interpolated the bands from 941 irreducible k-points. The sums over the Fermi surface are at 300 K, without spin–orbit coupling. The plasma frequency is Drude's, unscreened. All electrons are taken to have one mean free path λ, which isn't calculated. Correlations that make electrons heavier are left out.", "These are the figures of the magnetic order that is given, and can change much with that order.", "The remaining notes are on the crystal's structure and ground state.", "r²SCAN puts the magnetic metals Cr, Fe and Co too low in energy beside many of their compounds, so one that has been made can seem unstable, most of all where that element is among its competing phases.", "r²SCAN can give a metal moments that are too large, or that the real one lacks, and can choose the wrong order."], "structure": {"cell": {"a": 4.157, "b": 5.326, "c": 8.674}, "sites": [["Gd", "4i", 0, 0, 0.2958], ["Co", "4g", 0, 0.2845, 0], ["Al", "2b", 0, 0.5, 0.5]], "relaxed_in": "r²SCAN", "starting_structure": "a measured one from the Crystallography Open Database"}, "values": {"plasma_frequency_eV": 3.49, "rms_fermi_velocity_1e5_m_per_s": 3.44, "resistivity_times_mean_free_path_1e-16_ohm_m2": 15.9, "lowest_plasma_frequency_eV": 2.63, "highest_plasma_frequency_eV": 4.18, "resistivity_times_mean_free_path_along_best_axis_1e-16_ohm_m2": 12.2, "resistivity_times_mean_free_path_along_worst_axis_1e-16_ohm_m2": 23.5, "spin_polarisation_of_current_percent": -28}, "ground_state": {"method": "r²SCAN", "program": "dft", "energy_above_hull_meV_per_atom": 32, "magnetic_order": "ferrimagnetic"}, "notes_on_the_results": {"notes": ["The plasma frequency is 4.18 eV along a, 3.50 along b and 2.63 along c, with a root mean square of 3.49.", "The resistivity times λ is 12.2 × 10⁻¹⁶ Ω m² along a, 15.4 along b and 23.5 along c, with a harmonic mean of 15.9.", "The mean plasma frequency is 2.10 eV for the majority spin and 2.79 eV for the minority spin, which add in squares. In these sums the two spins have 0.50 and 0.26 states per eV and atom, with root-mean-square velocities of 2.54 and 4.73 × 10⁵ m/s. With one relaxation time, the current's spin polarisation is 28%, in favour of the minority spin."]}, "run_times": {"this_property": ["r²SCAN single point with band energies, 6 runs (5 atoms, 864 k-points, spin-polarised): from 17 s (bands at 130 k-points) to 23 s (bands at 470 k-points) on 16 vCPUs (AMD EPYC), summing to 1.9 min.", "BoltzTraP2, band interpolation and Boltzmann transport, 3 runs (5 atoms, 10 bands): from 6 s (130 irreducible k-points) to 18 s (941 irreducible k-points) on 4 vCPUs (AMD EPYC), summing to 35 s.", "Together these used 33 vCPU-minutes."]}}